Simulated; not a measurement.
{"formula": "ScMgZn", "space_group": "P-62m", "property": "electric field gradients and quadrupole couplings", "method": {"name": "r²SCAN", "program": "dft", "known_error": "In our tests on 74 crystals, 83 quadrupole couplings of various elements lay typically 10% from the measured ones, and within 25% four times in five, though small ones can be far off."}, "notes": ["The gradients are for atoms at rest. Vzz is the tensor's principal value of largest size. A coupling is the size of eQVzz/h, for the isotope's tabulated quadrupole moment Q (Stone, IAEA, INDC(NDS)-0833, 2021). A site's number counts its element's sites in the structure's order."], "caution": "Some of these results are doubtful; see the notes after them.", "structure": {"cell": {"a": 7.521, "c": 3.625}, "sites": [["Sc", "3f", 0.4048, 0, 0], ["Mg", "3g", 0.7401, 0, 0.5], ["Zn", "1a", 0, 0, 0], ["Zn", "2d", "1/3", "2/3", 0.5]], "relaxed_in": "r²SCAN", "starting_structure": "a calculated one from the Alexandria database"}, "values": {"sites": {"Sc": {"Vzz_1e21_V_per_m2": 1.66, "asymmetry": 0.39, "Vzz_axis": "at right angles to c (towards a neighbouring Zn)", "isotope": "45Sc", "quadrupole_coupling_size_MHz": 8.83, "highest_NQR_line_MHz": 1.86}, "Mg": {"Vzz_1e21_V_per_m2": 0.61, "asymmetry": 0.55, "isotope": "25Mg", "quadrupole_coupling_size_MHz": 2.94, "highest_NQR_line_MHz": 0.836}, "Zn1": {"Vzz_1e21_V_per_m2": 4.5, "asymmetry": 0.0, "isotope": "67Zn", "quadrupole_coupling_size_MHz": 13.3, "highest_NQR_line_MHz": 3.98}, "Zn2": {"Vzz_1e21_V_per_m2": 3.5, "asymmetry": 0.0, "isotope": "67Zn", "quadrupole_coupling_size_MHz": 10.3, "highest_NQR_line_MHz": 3.1}}}, "ground_state": {"method": "r²SCAN", "program": "dft", "energy_above_hull_meV_per_atom": 26, "magnetic_order": "none"}, "notes_on_the_results": {"notes": ["At Mg, Zn1 and Zn2, a coarser mesh of k-points may change the gradient by up to a quarter, or by 0.04 × 10²¹ V/m² where it is small.", "The remaining notes are on the crystal's structure and ground state.", "Another structure of this formula, one from Alexandria in space group P6_3/mmc, lies 20 meV per atom below the crystal."]}, "run_times": {"this_property": ["r²SCAN single point with electric field gradients (9 atoms, 2,783 k-points): 26 s on 16 vCPUs (Intel Xeon).", "r²SCAN single point with electric field gradients (9 atoms, 1,458 k-points): 65 s on 4 vCPUs (Intel Xeon).", "Together these used 11 vCPU-minutes."]}}